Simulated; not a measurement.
{"formula": "RbIrPbH6", "space_group": "P3m1", "property": "refractive index and optical absorption", "method": {"name": "r²SCAN by independent particles, moved to HSE06's gap, without excitons, local fields, phonons or spin–orbit coupling", "program": "dft", "known_error": "In our tests on 54 crystals with direct gaps over 1.2 eV, it missed the refractive index measured below the gap by 3% on average, while Abbe numbers were about a quarter too high, and absorption near the edge was often only half the measured."}, "notes": ["If p, d or f levels of Ir and Pb form a band edge, spin–orbit coupling mixes them, which can brighten a weak or forbidden transition, though not one that parity forbids.", "If this gap lies between the filled and the empty d levels of Ir, excitations within that shell can absorb light far below it.", "The onsets share the error of HSE06's gap. In our tests on nine compounds of Pd, Pt or Ir without moments, none an oxide, fluoride or chloride, HSE06 missed the measured gap by 0.3 eV on average, either way.", "Coordinates of k are in the reciprocal axes of the conventional cell.", "The remaining notes are on the crystal's structure and ground state.", "The gap in r²SCAN is typically 20 to 30% too narrow, by our tests.", "With spin–orbit coupling a gap in r²SCAN is usually too narrow, so it needn't be nearer the real one than the gap without."], "caution": "Some of these results are doubtful; see the notes after them.", "values": {"refractive_index_at_long_wavelengths": 2.19, "electronic_permittivity": 4.78, "refractive_index_at_589_nm": 2.31, "refractive_index_at_589_nm_by_polarisation": {"across c": 2.43, "along c": 2.06}, "birefringence_at_long_wavelengths": 0.301, "birefringence_at_589_nm": 0.37, "abbe_number": 12, "onset_of_direct_absorption_at_1_per_μm_eV": 3.14, "onset_above_band_gap_eV": 0.3, "onset_of_direct_absorption_at_10_per_μm_eV": 3.3, "direct_absorption_at_589_nm_per_μm": 0, "efficiency_of_an_ideal_solar_cell_0.5_μm_thick_by_direct_absorption_percent": 2.8}, "structure": {"cell": {"a": 5.137, "c": 5.648}, "sites": [["Rb", "1a", 0, 0, 0], ["Ir", "1b", "1/3", "2/3", 0.3957], ["Pb", "1c", "2/3", "1/3", 0.5318], ["H", "3d", 0.1779, 0.8221, 0.5567], ["H", "3d", 0.4818, 0.5182, 0.211]], "relaxed_in": "r²SCAN", "starting_structure": "a calculated one from the Alexandria database"}, "ground_state": {"method": "r²SCAN", "program": "dft", "energy_above_hull_meV_per_atom": 28, "magnetic_order": "none"}, "notes_on_the_results": {"notes": ["Every transition is moved up by 0.61 eV, which makes the least direct gap 3.14 eV, as in HSE06. The band gap in HSE06 is 2.84 eV, and without phonons nothing is absorbed between the two.", "The transition across r²SCAN's least direct gap, at a point near k = (0, 0.49, 0.27), is weak: its Kane energy 2|p|²/m is 0.17 eV, as a mean over polarisations (0.14 across c and 0.24 along c). The first transition at that point whose mean Kane energy is 1 eV or more lies 1.47 eV higher.", "Up to 10 eV, the mean ε₂, smoothed by 0.1 eV, has peaks of 3.3 at 3.5 eV, 4.5 at 4.8 eV, 8.3 at 5.5 eV and 5.7 at 7.8 eV.", "Sunlight (AM1.5G) offers 2.8 mA/cm² above the band gap of 2.84 eV, of which a film 500 nm thick on a mirror, with no reflection at its front, absorbs 1.2 by direct transitions. With only the radiative loss of a perfect absorber with that gap, a film's efficiency would be 2.8%. With so indirect a gap a real film also absorbs with a phonon's help, as silicon does, and could be far more efficient.", "Spin–orbit coupling, which is left out, narrows the least direct gap by 0.20 eV, and may move the onsets by as much.", "The remaining notes are on the crystal's structure and ground state.", "The crystal lies 28 meV per atom above another structure of this formula, one from our own calculations in space group P4/nmm."]}, "run_times": {"this_property": ["HSE06 single point with band energies (9 atoms, 100 k-points, bands at 7 k-points): 20 s on 16 vCPUs (AMD EPYC).", "r²SCAN single point with independent-particle optics (9 atoms, 144 k-points, 57 bands, k·p interpolation between the k-points): 18 s on 4 vCPUs (AMD EPYC).", "r²SCAN single point with independent-particle optics (9 atoms, 144 k-points, 1 k-point for the optics, 20 empty bands): 7 s on 4 vCPUs (AMD EPYC).", "Together these used 7.0 vCPU-minutes."]}}